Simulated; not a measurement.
{"title": "Electromigration barriers: the Si adatom on MoSi2(112)", "crystal": {"formula": "MoSi2", "structure": "C11b", "space group": "I4/mmm (139)", "r²SCAN conventional cell's edges in Å, and its angles": [3.202, 3.202, 7.818, 90.0, 90.0, 90.0]}, "face": "A bare cut whose top atoms have shifted to the lowest form that was found within its own cell, 0.007 J/m² under the relaxed ideal cut in r²SCAN. The learned potentials PET-MAD and PET-OMat proposed such forms, and DFT relaxed their lowest few. Such a form can have a whole layer shifted, or two atoms exchanged. There was no search for a wider reconstruction or for segregation. It has Si outermost. The face was chosen before that search, among relaxed ideal cuts. Of this plane's 3 cuts this was the lowest in r²SCAN, at the exact composition. Those cuts are all between whole layers. A face with only part of its top layer wasn't among them, and can be lower.", "method": "Plane-wave PAW DFT, in a periodic slab of 196 atoms, 8.3 Å thick, with its lowest layers held, about 15 Å of vacuum and a dipole correction, at the perfect crystal's lattice at 0 K, with no spin–orbit coupling or zero-point energy. The learned potential PET-MAD proposed the starting structures, and gives none of the values. Structures and vibrations are r²SCAN's, without spin, with 0.25 eV of Gaussian smearing and k-points about 0.19 Å⁻¹ apart. Energies are single points on an interpolated mesh that is twice as fine, extrapolated from 0.15 eV of smearing to none, each with a search for lower electronic and magnetic states at 0.31 Å⁻¹. PBEsol and RPBE take those structures, scaled to their own volumes of the crystal. The smooth cutoff's middle is 450 eV in r²SCAN and 360 eV in the others. In our usual cell, of 70 sites, the defect came too near its own image, so the whole search was repeated in this wider one. Forms or routes that had seemed lower in a narrower cell were then tried in this one by DFT, where they fitted, which gave nothing lower by over 0.03 eV (in runs that aren't listed here). The runs below include every cell's, and our tests of size began from the usual cells. The chemical potentials come from a bulk cell of 300 sites. The vibrations of form 2, form 3, the saddle of hop 2, the saddle of hop 5 and the saddle of hop 6 were run separately, in 205 minutes on an H100, and aren't among its listed runs.", "lab_check": "This method missed its lab check. The main method differed from 11 measured barriers of a metal's own adatom, on faces of Al, Cu, Ir, Rh and W, by 22% on average (9 too high), and gave no value for 1 more. Our limit for passing is 20%. Vacancies, formation energies and compounds' faces are unchecked.", "our_tests": "In r²SCAN, on pure metals, larger slabs moved 47 defects' easiest barriers on average by 5% of their mean size (0.29 eV at most, and 8 by over 10%), their formation energies by 10% (0.22 eV, and 22), and 39 activation energies by 4% (0.28 eV, and 7). Denser k-points moved barriers and activation energies by under 1% on average, and δD's prefactor by up to twofold. Compounds' faces weren't tested so. A search can miss a lower form or route. ", "about": "As this defect travels it carries 1 Si atom with it. A migration barrier is the highest saddle of the lowest route found on which the defect advances without end, over the lowest form that has the same atoms, which needn't lie on that route. How much it carries depends on its number too, so the activation energy adds its formation energy, with atoms taken from or given to the bulk. That is an effective energy at 300 °C, with the chemical potentials that the bulk's single defects set at the exact composition. δD is its number per area in equilibrium, with its vibrations' entropy, times its diffusion coefficient and an atom's volume, on a terrace with no steps or thermal expansion. Neither δD nor the activation energy is given where it forms for under 0.15 eV in this slab, since a face with so cheap a defect wouldn't stay in this form. Rates are from classical harmonic transition-state theory, with the forms in equilibrium with each other, and are poor for barriers under about 0.15 eV. All methods use r²SCAN's vibrations of all the free atoms, in which any mode under 1.0 THz counts as that, but for a saddle's unstable one. Diffusion is that of a walk on the listed hops. A hop with no prefactor of its own takes that of r²SCAN's limiting one, and a form with no vibrations of its own takes the entropy of r²SCAN's lowest. The walk's count of parallel paths can be threefold off. The temperatures stand for a working chip, an accelerated test and the hottest step in making its wiring, at zero pressure. The current's force isn't calculated here. Lengths are in Å, volumes in Å³, charges in e and moments in μB. Bader charges are rough, and are left out where the program found their basins unstable.", "search": {"about": "The potential tried the extra atom's hops, alone and in exchange with a neighbour. The defect could have at most two further misplaced atoms or empty sites, within about 5 Å, and no deeper than 1.6 Å. It sought no saddle over 7 eV. r²SCAN screened the likely hops by single points, and refined the lowest routes by climbing-image elastic bands.", "on the potential": {"forms": 8, "elastic bands": 116}, "in r²SCAN": {"single points": 27, "relaxations": 4, "elastic bands": 7}}, "effective formation energy of its lowest form, eV": {"r²SCAN": 0.08, "PBEsol": 0.14, "RPBE": 0.04, "spread": "0.11 eV, or 129% of their mean size"}, "supercell": [[18.0694, 4.528, 0.0], [-9.0347, 13.584, 0.0], [0.0, 0.0, 24.0]], "top layers of the clean face, in r²SCAN": {"Si": {"mean Bader charge": -0.08}, "Mo": {"mean Bader charge": 0.2}}, "forms, with energies over each method's lowest": [{"form": 1, "energy, eV": {"r²SCAN": 0.0, "PBEsol": 0.0, "RPBE": 0.0}, "in r²SCAN": {"parts": [{"part": "Si adatom", "height over the top": 0.8, "straight beneath": "no atom", "neighbours": {"Si": "1 at 2.42, 1 at 2.47, 1 at 2.56, 1 at 2.58", "Mo": "1 at 2.86"}, "Bader charge": -0.01}], "other atoms far off any site, with that distance": [["Si", 0.73], ["Si", 0.71], ["Si", 0.63], ["Si", 0.63], ["Si", 0.63], ["Si", 0.61], ["Si", 0.61]], "structure": {"elements, in order": "Si56Mo28Si85Mo28", "positions": [[-1.1356, 11.32, 6.5], [-2.2898, 9.056, 7.1685], [-4.5183, 9.056, 8.4591], [-1.1551, 11.32, 9.1276], [7.8992, 2.264, 6.5], [-2.2898, 13.584, 7.1685], [-4.5183, 13.584, 8.4591], [7.8797, 2.264, 9.1276], [3.3818, 2.264, 6.5], [-6.8071, 13.584, 7.1685], [18.0685, 4.528, 8.4591], [3.3623, 2.264, 9.1276], [3.3818, 6.792, 6.5], [2.2276, 4.528, 7.1685], [-0.0009, 4.528, 8.4591], [3.3623, 6.792, 9.1276], [3.3818, 11.32, 6.5], [2.2276, 9.056, 7.1685], [-0.0009, 9.056, 8.4591], [3.3623, 11.32, 9.1276], [3.3818, 15.848, 6.5], [2.2276, 13.584, 7.1685], [-0.0009, 13.584, 8.4591], [3.3623, 15.848, 9.1276], [7.8992, 6.792, 6.5], [6.745, 4.528, 7.1685], [4.5165, 4.528, 8.4591], [7.8797, 6.792, 9.1276], [7.8992, 11.32, 6.5], [6.745, 9.056, 7.1685], [4.5165, 9.056, 8.4591], [7.8797, 11.32, 9.1276], [7.8992, 15.848, 6.5], [6.745, 13.584, 7.1685], [4.5165, 13.584, 8.4591], [7.8797, 15.848, 9.1276], [12.4165, 6.792, 6.5], [11.2623, 4.528, 7.1685], [9.0338, 4.528, 8.4591], [12.397, 6.792, 9.1276], [12.4165, 11.32, 6.5], [11.2623, 9.056, 7.1685], [9.0338, 9.056, 8.4591], [12.397, 11.32, 9.1276], [-5.6529, 11.32, 6.5], [11.2623, 13.584, 7.1685], [9.0338, 13.584, 8.4591], [-5.6724, 11.32, 9.1276], [-1.1356, 2.264, 6.5], [15.7797, 4.528, 7.1685], [13.5512, 4.528, 8.4591], [-1.1551, 2.264, 9.1276], [-1.1356, 6.792, 6.5], [-2.2898, 4.528, 7.1685], [13.5512, 9.056, 8.4591], [-1.1551, 6.792, 9.1276], [-3.404, 11.32, 7.8138], [-2.2694, 9.056, 9.7729], [5.6308, 2.264, 7.8138], [-2.2694, 13.584, 9.7729], [1.1134, 2.264, 7.8138], [-6.7867, 13.584, 9.7729], [1.1134, 6.792, 7.8138], [2.248, 4.528, 9.7729], [1.1134, 11.32, 7.8138], [2.248, 9.056, 9.7729], [1.1134, 15.848, 7.8138], [2.248, 13.584, 9.7729], [5.6308, 6.792, 7.8138], [6.7654, 4.528, 9.7729], [5.6308, 11.32, 7.8138], [6.7654, 9.056, 9.7729], [5.6308, 15.848, 7.8138], [6.7654, 13.584, 9.7729], [10.1481, 6.792, 7.8138], [11.2827, 4.528, 9.7729], [10.1481, 11.32, 7.8138], [11.2827, 9.056, 9.7729], [10.1481, 15.848, 7.8138], [11.2827, 13.584, 9.7729], [14.6655, 6.792, 7.8138], [15.8001, 4.528, 9.7729], [-3.404, 6.792, 7.8138], [-2.2694, 4.528, 9.7729], [-3.3975, 11.3236, 10.4134], [-4.5392, 9.0559, 11.0878], [-2.2894, 9.0634, 12.3144], [-3.3844, 11.2869, 13.1831], [-5.6354, 11.2444, 14.3103], [-2.3698, 8.7521, 14.7523], [5.6316, 2.2675, 10.3878], [-4.5401, 13.5776, 11.0894], [-2.2917, 13.593, 12.3259], [5.6422, 2.2491, 13.0489], [3.5347, 2.1962, 14.4849], [-2.3782, 13.176, 14.7607], [1.1161, 2.267, 10.4037], [18.0457, 4.5237, 11.0925], [-6.8027, 13.5918, 12.327], [1.092, 2.2263, 13.1268], [-1.1319, 2.2054, 14.3081], [-6.8842, 13.257, 14.7627], [1.1184, 6.8012, 10.4149], [-0.0229, 4.5298, 11.0893], [2.2343, 4.5644, 12.3076], [1.1306, 6.768, 13.1981], [-1.1181, 6.7209, 14.3142], [2.1399, 4.1055, 14.6943], [1.1176, 11.3262, 10.4159], [-0.0226, 9.0568, 11.0904], [2.2248, 9.0697, 12.3163], [1.1287, 11.307, 13.1943], [-1.0999, 11.227, 14.3167], [2.1445, 8.7285, 14.7502], [1.1185, 15.8518, 10.4158], [-0.0265, 13.5845, 11.0972], [2.2187, 13.5969, 12.3192], [1.1266, 15.8304, 13.1931], [7.8791, 2.2778, 14.3231], [2.1292, 13.2927, 14.7619], [5.6346, 6.7904, 10.4104], [4.4978, 4.5386, 11.0839], [6.7516, 4.5139, 12.3415], [5.6409, 6.7947, 13.1756], [3.4092, 6.7074, 14.3225], [6.6925, 4.8823, 14.819], [5.6341, 11.3211, 10.4128], [4.4949, 9.0587, 11.0898], [6.742, 9.048, 12.3155], [5.6428, 11.3213, 13.1832], [3.3854, 11.2531, 14.3159], [6.6659, 9.2412, 14.7645], [5.6343, 15.8506, 10.4129], [4.4918, 13.5851, 11.092], [6.7424, 13.5848, 12.3158], [5.641, 15.8374, 13.1866], [3.3896, 15.78, 14.3142], [6.6707, 13.5556, 14.7751], [10.1527, 6.7935, 10.4162], [9.0075, 4.5276, 11.0875], [11.2547, 4.54, 12.3239], [10.1682, 6.7726, 13.1899], [7.9293, 6.8549, 14.3158], [11.1564, 4.2051, 14.7722], [10.1541, 11.3228, 10.415], [9.0096, 9.0562, 11.0932], [11.2617, 9.0718, 12.315], [10.1669, 11.3067, 13.1897], [7.8978, 11.3426, 14.3169], [11.1859, 8.7537, 14.755], [10.1547, 15.8487, 10.4154], [9.0098, 13.5847, 11.0916], [11.2631, 13.5935, 12.3151], [10.166, 15.8266, 13.1934], [7.898, 15.8134, 14.316], [11.1906, 13.2933, 14.7599], [14.6651, 6.7954, 10.4094], [13.5246, 4.5284, 11.0924], [15.7754, 4.5378, 12.3141], [14.6788, 6.7759, 13.1953], [12.4257, 6.7248, 14.3164], [15.6959, 4.3223, 14.7634], [-3.3979, 6.7953, 10.4141], [13.5284, 9.0578, 11.09], [-2.2934, 4.5367, 12.3141], [-3.3869, 6.7708, 13.1929], [12.423, 11.2536, 14.3122], [-2.3708, 4.2611, 14.7567], [5.6772, 2.8141, 15.5481], [-1.1414, 11.3166, 11.7365], [-4.5677, 9.0504, 13.64], [7.8834, 2.2626, 11.7372], [-4.5704, 13.5489, 13.6328], [3.3733, 2.2543, 11.7752], [18.0147, 4.5231, 13.6517], [3.3691, 6.8023, 11.7273], [-0.0566, 4.5167, 13.6392], [3.3746, 11.318, 11.7353], [-0.0516, 9.0477, 13.6403], [3.3722, 15.8448, 11.7346], [-0.069, 13.5948, 13.6547], [7.8873, 6.7991, 11.747], [4.479, 4.5282, 13.5961], [7.8923, 11.3238, 11.7406], [4.4684, 9.048, 13.6442], [7.8936, 15.848, 11.7395], [4.4638, 13.5774, 13.6471], [12.4087, 6.7923, 11.7351], [8.984, 4.5285, 13.6313], [12.4123, 11.3202, 11.733], [8.9801, 9.0694, 13.6495], [-5.6586, 11.3141, 11.7324], [8.9802, 13.5855, 13.6473], [-1.1397, 2.2607, 11.7329], [13.4962, 4.5263, 13.648], [-1.1406, 6.7879, 11.7342], [13.5021, 9.0566, 13.6417]]}}}, {"form": 2, "energy, eV": {"r²SCAN": 0.01, "PBEsol": 0.0, "RPBE": 0.0}, "in r²SCAN": {"parts": [{"part": "Si adatom", "height over the top": 0.79, "straight beneath": "no atom", "neighbours": {"Si": "1 at 2.42, 1 at 2.47, 1 at 2.56, 1 at 2.58", "Mo": "1 at 2.86"}}], "other atoms far off any site, with that distance": [["Si", 0.66]], "its vibrations' entropy over form 1's, in k": 0.1, "its share of these defects at 300 °C": 0.49}}, {"form": 3, "energy, eV": {"r²SCAN": 0.16, "PBEsol": 0.25, "RPBE": 0.13}, "in r²SCAN": {"parts": [{"part": "Si adatom", "height over the top": 1.38, "straight beneath": "no atom", "neighbours": {"Si": "1 at 2.31, 1 at 2.32", "Mo": "1 at 2.79"}}], "other atoms far off any site, with that distance": [["Si", 0.61]], "its vibrations' entropy over form 1's, in k": -0.1, "its share of these defects at 300 °C": 0.02}}, {"form": 4, "energy, eV": {"r²SCAN": 0.23, "PBEsol": 0.29, "RPBE": 0.17}, "in r²SCAN": {"parts": [{"part": "Si adatom", "height over the top": 1.38, "straight beneath": "no atom", "neighbours": {"Si": "2 at 2.31", "Mo": "1 at 2.79"}}]}}], "hops, with energies likewise": [{"hop": 1, "from form": 2, "to form": 1, "moves": ["Si goes 1.1 Å"], "saddle, eV": {"r²SCAN": 0.12, "PBEsol": -0.04, "RPBE": 0.01}}, {"hop": 2, "from form": 3, "to form": 2, "moves": ["Si goes 2.22 Å"], "saddle, eV": {"r²SCAN": 0.74, "PBEsol": 0.7, "RPBE": 0.64}, "r²SCAN Vineyard prefactor from form 1, THz": 7.6}, {"hop": 3, "from form": 2, "to form": 2, "moves": ["Si goes 2.76 Å, from off the sites to Si's site", "Si goes 1.81 Å, from Si's site to off the sites"], "saddle, eV": {"r²SCAN": 0.74, "PBEsol": 0.72, "RPBE": 0.64}, "r²SCAN Vineyard prefactor from form 1, THz": 11.0}, {"hop": 4, "from form": 2, "to form": 3, "moves": ["Si goes 2.71 Å"], "saddle, eV": {"r²SCAN": 0.79, "PBEsol": 0.87, "RPBE": 0.73}, "r²SCAN Vineyard prefactor from form 1, THz": 5.1}, {"hop": 5, "from form": 4, "to form": 1, "moves": ["Si goes 2.3 Å"], "saddle, eV": {"r²SCAN": 0.78, "PBEsol": 0.72, "RPBE": 0.67}, "r²SCAN Vineyard prefactor from form 1, THz": 16.0}, {"hop": 6, "from form": 2, "to form": 4, "moves": ["Si goes 3.16 Å"], "saddle, eV": {"r²SCAN": 0.84, "PBEsol": 0.9, "RPBE": 0.76}, "r²SCAN Vineyard prefactor from form 1, THz": 11.0}], "directions": {"along [11-1]": {"the hops in one period of r²SCAN's route, each in some orientation and sense": [4, 2], "limiting hop": {"r²SCAN": 4, "PBEsol": 4, "RPBE": 4}, "migration barrier, eV": {"r²SCAN": 0.79, "PBEsol": 0.87, "RPBE": 0.73, "spread": "0.14 eV, or 18% of their mean size"}, "rates": {"r²SCAN unstable mode, i THz": 3.6, "r²SCAN Vineyard prefactor from form 1, in the fixed cell, THz": 5.1, "modes too soft to be harmonic, which count as 1.0 THz, with a slightly unstable one negative": [0.9], "log10 of the passages over one such saddle each way, per second, over the number of defects in the lowest form": {"100 °C": {"r²SCAN": 2.1, "PBEsol": 0.9, "RPBE": 2.8, "spread": 1.9}, "300 °C": {"r²SCAN": 5.8, "PBEsol": 5.0, "RPBE": 6.3, "spread": 1.3}, "400 °C": {"r²SCAN": 6.8, "PBEsol": 6.2, "RPBE": 7.2, "spread": 1.0}}}, "log10 of the defect's own diffusion coefficient at 300 °C, in cm²/s": {"r²SCAN": -9.1, "PBEsol": -9.6, "RPBE": -8.4}, "limiting saddle, in r²SCAN": {"moving atoms": [{"element": "Si", "off the straight line": 0.23, "neighbours": {"Si": "1 at 2.30, 1 at 2.34, 1 at 3.15"}, "Bader charge": 0.25}], "structure": {"elements, in order": "Si56Mo28Si85Mo28", "positions": [[-1.1356, 11.32, 6.5], [-2.2898, 9.056, 7.1685], [-4.5183, 9.056, 8.4591], [-1.1551, 11.32, 9.1276], [7.8992, 2.264, 6.5], [-2.2898, 13.584, 7.1685], [-4.5183, 13.584, 8.4591], [7.8797, 2.264, 9.1276], [3.3818, 2.264, 6.5], [-6.8071, 13.584, 7.1685], [18.0685, 4.528, 8.4591], [3.3623, 2.264, 9.1276], [3.3818, 6.792, 6.5], [2.2276, 4.528, 7.1685], [-0.0009, 4.528, 8.4591], [3.3623, 6.792, 9.1276], [3.3818, 11.32, 6.5], [2.2276, 9.056, 7.1685], [-0.0009, 9.056, 8.4591], [3.3623, 11.32, 9.1276], [3.3818, 15.848, 6.5], [2.2276, 13.584, 7.1685], [-0.0009, 13.584, 8.4591], [3.3623, 15.848, 9.1276], [7.8992, 6.792, 6.5], [6.745, 4.528, 7.1685], [4.5165, 4.528, 8.4591], [7.8797, 6.792, 9.1276], [7.8992, 11.32, 6.5], [6.745, 9.056, 7.1685], [4.5165, 9.056, 8.4591], [7.8797, 11.32, 9.1276], [7.8992, 15.848, 6.5], [6.745, 13.584, 7.1685], [4.5165, 13.584, 8.4591], [7.8797, 15.848, 9.1276], [12.4165, 6.792, 6.5], [11.2623, 4.528, 7.1685], [9.0338, 4.528, 8.4591], [12.397, 6.792, 9.1276], [12.4165, 11.32, 6.5], [11.2623, 9.056, 7.1685], [9.0338, 9.056, 8.4591], [12.397, 11.32, 9.1276], [-5.6529, 11.32, 6.5], [11.2623, 13.584, 7.1685], [9.0338, 13.584, 8.4591], [-5.6724, 11.32, 9.1276], [-1.1356, 2.264, 6.5], [15.7797, 4.528, 7.1685], [13.5512, 4.528, 8.4591], [-1.1551, 2.264, 9.1276], [-1.1356, 6.792, 6.5], [-2.2898, 4.528, 7.1685], [13.5512, 9.056, 8.4591], [-1.1551, 6.792, 9.1276], [-3.404, 11.32, 7.8138], [-2.2694, 9.056, 9.7729], [5.6308, 2.264, 7.8138], [-2.2694, 13.584, 9.7729], [1.1134, 2.264, 7.8138], [-6.7867, 13.584, 9.7729], [1.1134, 6.792, 7.8138], [2.248, 4.528, 9.7729], [1.1134, 11.32, 7.8138], [2.248, 9.056, 9.7729], [1.1134, 15.848, 7.8138], [2.248, 13.584, 9.7729], [5.6308, 6.792, 7.8138], [6.7654, 4.528, 9.7729], [5.6308, 11.32, 7.8138], [6.7654, 9.056, 9.7729], [5.6308, 15.848, 7.8138], [6.7654, 13.584, 9.7729], [10.1481, 6.792, 7.8138], [11.2827, 4.528, 9.7729], [10.1481, 11.32, 7.8138], [11.2827, 9.056, 9.7729], [10.1481, 15.848, 7.8138], [11.2827, 13.584, 9.7729], [14.6655, 6.792, 7.8138], [15.8001, 4.528, 9.7729], [-3.404, 6.792, 7.8138], [-2.2694, 4.528, 9.7729], [-3.4007, 11.3171, 10.4153], [-4.5409, 9.0558, 11.0909], [-2.2906, 9.0357, 12.3169], [-3.3779, 11.3372, 13.1773], [-5.5716, 11.2224, 14.3057], [-2.366, 9.3398, 14.7605], [5.6303, 2.2607, 10.4167], [-4.5472, 13.5798, 11.0945], [-2.3006, 13.5679, 12.3252], [5.6593, 2.2836, 13.1971], [3.4444, 2.3538, 14.2982], [-2.3657, 13.8868, 14.7748], [1.1176, 2.262, 10.4106], [18.0469, 4.5258, 11.0921], [-6.8121, 13.6164, 12.3509], [1.1171, 2.2632, 13.2181], [-1.1334, 2.3386, 14.3156], [-6.906, 13.0521, 14.7507], [1.1186, 6.7875, 10.4129], [-0.0229, 4.5245, 11.0907], [2.2201, 4.5164, 12.317], [1.132, 6.8177, 13.185], [-1.1249, 6.8561, 14.3127], [2.1455, 4.8874, 14.7457], [1.1179, 11.3168, 10.414], [-0.0232, 9.0535, 11.0891], [2.2261, 9.0489, 12.3143], [1.125, 11.3354, 13.191], [-1.1306, 11.3795, 14.3176], [2.1445, 9.3315, 14.7582], [1.1167, 15.8456, 10.4144], [-0.0277, 13.5824, 11.0921], [2.2237, 13.5769, 12.3167], [1.126, 15.8571, 13.1885], [7.9149, 2.3329, 14.3225], [2.1478, 13.7701, 14.7695], [5.6355, 6.7884, 10.4143], [4.4922, 4.5314, 11.0906], [6.7424, 4.5211, 12.3149], [5.649, 6.8245, 13.1831], [3.4036, 6.8784, 14.3065], [6.6501, 4.8552, 14.7529], [5.636, 11.3174, 10.4142], [4.4943, 9.0578, 11.089], [6.7451, 9.0522, 12.3159], [5.6478, 11.3446, 13.1934], [3.386, 11.3798, 14.3134], [6.6616, 9.3585, 14.7594], [5.6326, 15.8454, 10.4108], [4.4924, 13.5848, 11.0914], [6.7437, 13.5764, 12.3159], [5.6458, 15.8652, 13.192], [3.3797, 15.8764, 14.3163], [6.6639, 13.8813, 14.7614], [10.1525, 6.7927, 10.4127], [9.0101, 4.5286, 11.0923], [11.261, 4.5291, 12.3144], [10.1638, 6.7947, 13.1841], [7.914, 6.8678, 14.3154], [11.1935, 4.5509, 14.7713], [10.153, 11.3213, 10.4113], [9.0121, 9.0579, 11.0898], [11.2626, 9.0649, 12.3164], [10.1632, 11.3096, 13.1816], [7.9097, 11.3883, 14.3135], [11.1888, 8.8881, 14.772], [10.1512, 15.8526, 10.4015], [9.0122, 13.5834, 11.0864], [11.2634, 13.5873, 12.3187], [10.1316, 15.8182, 13.1098], [7.9019, 15.9109, 14.3058], [11.1769, 13.2769, 14.7611], [14.6728, 6.7869, 10.4145], [13.5291, 4.5275, 11.0933], [15.7834, 4.5109, 12.3246], [14.6799, 6.8015, 13.1834], [12.4147, 6.7742, 14.3153], [15.7225, 4.8297, 14.775], [-3.3978, 6.7886, 10.4143], [13.5292, 9.0536, 11.0904], [-2.2883, 4.5106, 12.3172], [-3.3817, 6.7953, 13.1883], [12.4267, 11.257, 14.3143], [-2.3614, 4.8223, 14.7598], [2.2155, 1.379, 16.0337], [-1.1449, 11.3194, 11.7353], [-4.568, 9.0313, 13.6424], [7.8858, 2.2662, 11.7377], [-4.5658, 13.5767, 13.6512], [3.3655, 2.2654, 11.7564], [18.0075, 4.5255, 13.6182], [3.3768, 6.8011, 11.7304], [-0.051, 4.5363, 13.6382], [3.3752, 11.3239, 11.7366], [-0.0507, 9.0543, 13.6404], [3.3728, 15.849, 11.7393], [-0.0533, 13.5836, 13.6459], [7.8941, 6.7996, 11.7347], [4.4609, 4.5492, 13.6372], [7.895, 11.3277, 11.7328], [4.4641, 9.0686, 13.6413], [7.8872, 15.8461, 11.7235], [4.4602, 13.5887, 13.6456], [12.4096, 6.7888, 11.7389], [8.9834, 4.5363, 13.6482], [12.4108, 11.3119, 11.7367], [8.9852, 9.0686, 13.6437], [-5.6673, 11.3089, 11.7429], [8.9839, 13.5939, 13.6408], [-1.143, 2.2677, 11.7336], [13.499, 4.527, 13.6504], [-1.139, 6.7896, 11.7328], [13.4997, 9.0448, 13.6445]]}}}, "across [11-1]": {"the hops in one period of r²SCAN's route, each in some orientation and sense": [3], "limiting hop": {"r²SCAN": 3, "PBEsol": 3, "RPBE": 3}, "migration barrier, eV": {"r²SCAN": 0.74, "PBEsol": 0.72, "RPBE": 0.64, "spread": "0.11 eV, or 15% of their mean size"}, "rates": {"r²SCAN unstable mode, i THz": 1.0, "r²SCAN Vineyard prefactor from form 1, in the fixed cell, THz": 11.0, "log10 of the passages over one such saddle each way, per second, over the number of defects in the lowest form": {"100 °C": {"r²SCAN": 3.0, "PBEsol": 3.3, "RPBE": 4.5, "spread": 1.5}, "300 °C": {"r²SCAN": 6.5, "PBEsol": 6.7, "RPBE": 7.5, "spread": 1.0}, "400 °C": {"r²SCAN": 7.5, "PBEsol": 7.7, "RPBE": 8.3, "spread": 0.8}}}, "log10 of the defect's own diffusion coefficient at 300 °C, in cm²/s": {"r²SCAN": -8.5, "PBEsol": -8.3, "RPBE": -7.6}, "limiting saddle, in r²SCAN": {"moving atoms": [{"element": "Si", "off the straight line": 0.53, "neighbours": {"Si": "1 at 2.50, 1 at 2.55, 1 at 2.62, 1 at 2.72", "Mo": "1 at 2.64"}, "Bader charge": 0.02}, {"element": "Si", "off the straight line": 0.14, "neighbours": {"Si": "1 at 2.50, 1 at 2.51, 1 at 2.62, 1 at 2.65", "Mo": "1 at 2.62"}, "Bader charge": -0.02}], "structure": {"elements, in order": "Si56Mo28Si85Mo28", "positions": [[-1.1356, 11.32, 6.5], [-2.2898, 9.056, 7.1685], [-4.5183, 9.056, 8.4591], [-1.1551, 11.32, 9.1276], [7.8992, 2.264, 6.5], [-2.2898, 13.584, 7.1685], [-4.5183, 13.584, 8.4591], [7.8797, 2.264, 9.1276], [3.3818, 2.264, 6.5], [-6.8071, 13.584, 7.1685], [18.0685, 4.528, 8.4591], [3.3623, 2.264, 9.1276], [3.3818, 6.792, 6.5], [2.2276, 4.528, 7.1685], [-0.0009, 4.528, 8.4591], [3.3623, 6.792, 9.1276], [3.3818, 11.32, 6.5], [2.2276, 9.056, 7.1685], [-0.0009, 9.056, 8.4591], [3.3623, 11.32, 9.1276], [3.3818, 15.848, 6.5], [2.2276, 13.584, 7.1685], [-0.0009, 13.584, 8.4591], [3.3623, 15.848, 9.1276], [7.8992, 6.792, 6.5], [6.745, 4.528, 7.1685], [4.5165, 4.528, 8.4591], [7.8797, 6.792, 9.1276], [7.8992, 11.32, 6.5], [6.745, 9.056, 7.1685], [4.5165, 9.056, 8.4591], [7.8797, 11.32, 9.1276], [7.8992, 15.848, 6.5], [6.745, 13.584, 7.1685], [4.5165, 13.584, 8.4591], [7.8797, 15.848, 9.1276], [12.4165, 6.792, 6.5], [11.2623, 4.528, 7.1685], [9.0338, 4.528, 8.4591], [12.397, 6.792, 9.1276], [12.4165, 11.32, 6.5], [11.2623, 9.056, 7.1685], [9.0338, 9.056, 8.4591], [12.397, 11.32, 9.1276], [-5.6529, 11.32, 6.5], [11.2623, 13.584, 7.1685], [9.0338, 13.584, 8.4591], [-5.6724, 11.32, 9.1276], [-1.1356, 2.264, 6.5], [15.7797, 4.528, 7.1685], [13.5512, 4.528, 8.4591], [-1.1551, 2.264, 9.1276], [-1.1356, 6.792, 6.5], [-2.2898, 4.528, 7.1685], [13.5512, 9.056, 8.4591], [-1.1551, 6.792, 9.1276], [-3.404, 11.32, 7.8138], [-2.2694, 9.056, 9.7729], [5.6308, 2.264, 7.8138], [-2.2694, 13.584, 9.7729], [1.1134, 2.264, 7.8138], [-6.7867, 13.584, 9.7729], [1.1134, 6.792, 7.8138], [2.248, 4.528, 9.7729], [1.1134, 11.32, 7.8138], [2.248, 9.056, 9.7729], [1.1134, 15.848, 7.8138], [2.248, 13.584, 9.7729], [5.6308, 6.792, 7.8138], [6.7654, 4.528, 9.7729], [5.6308, 11.32, 7.8138], [6.7654, 9.056, 9.7729], [5.6308, 15.848, 7.8138], [6.7654, 13.584, 9.7729], [10.1481, 6.792, 7.8138], [11.2827, 4.528, 9.7729], [10.1481, 11.32, 7.8138], [11.2827, 9.056, 9.7729], [10.1481, 15.848, 7.8138], [11.2827, 13.584, 9.7729], [14.6655, 6.792, 7.8138], [15.8001, 4.528, 9.7729], [-3.404, 6.792, 7.8138], [-2.2694, 4.528, 9.7729], [-3.3975, 11.3207, 10.4174], [-4.5424, 9.0612, 11.0906], [-2.2893, 9.0436, 12.3246], [-3.3931, 11.3565, 13.1937], [-5.6541, 11.3329, 14.316], [-2.3859, 9.4244, 14.751], [5.6381, 2.265, 10.4148], [-4.5437, 13.5897, 11.096], [-2.2942, 13.5724, 12.3145], [5.6442, 2.2859, 13.1858], [3.3539, 2.3675, 14.3183], [-2.3751, 13.9313, 14.7469], [1.1207, 2.2694, 10.396], [18.0498, 4.5197, 11.094], [-6.8074, 13.5961, 12.3138], [1.1475, 2.2744, 13.0841], [-1.0431, 2.3442, 14.3799], [-6.8656, 13.5217, 14.7639], [1.1188, 6.7846, 10.3958], [-0.0063, 4.5267, 11.078], [2.264, 4.5382, 12.4003], [1.1475, 6.7965, 13.0713], [-0.9929, 6.826, 14.4291], [1.2762, 5.8589, 15.4008], [1.1184, 11.3161, 10.4157], [-0.0225, 9.0618, 11.0951], [2.2214, 9.0393, 12.3177], [1.1351, 11.3382, 13.1994], [-1.1068, 11.3983, 14.3182], [2.154, 9.3579, 14.7494], [1.1176, 15.844, 10.4156], [-0.0226, 13.5828, 11.0909], [2.224, 13.5714, 12.3149], [1.1283, 15.8673, 13.1945], [7.9211, 2.3426, 14.3135], [2.1441, 13.8744, 14.7506], [5.6364, 6.7843, 10.4156], [4.4933, 4.5294, 11.0815], [6.7279, 4.5155, 12.3206], [5.643, 6.809, 13.1922], [3.3648, 6.7131, 14.3249], [6.6509, 4.8448, 14.7643], [5.6336, 11.3123, 10.4179], [4.4904, 9.0492, 11.0987], [6.7329, 9.0389, 12.3157], [5.6345, 11.3276, 13.1999], [3.3908, 11.3926, 14.3192], [6.6436, 9.3419, 14.7544], [5.6351, 15.8413, 10.4166], [4.4928, 13.5809, 11.091], [6.7386, 13.5682, 12.3158], [5.643, 15.8711, 13.1993], [3.3986, 15.9123, 14.3196], [6.6559, 13.8996, 14.7512], [10.1494, 6.7868, 10.4124], [9.0044, 4.5265, 11.0922], [11.2563, 4.5132, 12.3109], [10.1545, 6.8134, 13.192], [7.9084, 6.8639, 14.3089], [11.176, 4.8325, 14.7414], [10.1469, 11.3167, 10.4098], [9.0065, 9.0555, 11.0902], [11.2507, 9.0441, 12.3111], [10.1566, 11.3385, 13.1896], [7.8992, 11.3831, 14.3132], [11.167, 9.3392, 14.749], [10.1523, 15.8455, 10.4121], [9.0087, 13.5826, 11.0909], [11.2584, 13.5769, 12.3136], [10.1675, 15.8555, 13.1889], [7.9163, 15.9192, 14.3218], [11.177, 13.7561, 14.7681], [14.6665, 6.7829, 10.409], [13.5269, 4.5255, 11.0912], [15.775, 4.5111, 12.3157], [14.6635, 6.8219, 13.1787], [12.4289, 6.8647, 14.3169], [15.689, 4.892, 14.7398], [-3.4015, 6.7913, 10.4065], [13.5211, 9.0565, 11.0807], [-2.3067, 4.4993, 12.3022], [-3.4155, 6.83, 13.1454], [12.4212, 11.378, 14.3086], [-2.4192, 4.9255, 14.6969], [1.3013, 3.2384, 15.4387], [-1.1446, 11.3242, 11.7363], [-4.5782, 9.0614, 13.6503], [7.8941, 2.2615, 11.7361], [-4.5937, 13.5994, 13.665], [3.3754, 2.2542, 11.7227], [18.0254, 4.5247, 13.6498], [3.3708, 6.798, 11.7215], [-0.0641, 4.5301, 13.5814], [3.3746, 11.3174, 11.7382], [-0.0557, 9.0757, 13.6479], [3.3764, 15.8493, 11.737], [-0.053, 13.5827, 13.6398], [7.892, 6.7959, 11.7329], [4.5162, 4.5239, 13.6098], [7.8888, 11.3207, 11.7349], [4.4413, 9.0316, 13.6609], [7.8918, 15.8512, 11.7384], [4.4633, 13.5856, 13.641], [12.4113, 6.7936, 11.7357], [8.9794, 4.5298, 13.646], [12.4118, 11.3236, 11.7331], [8.9753, 9.0646, 13.6403], [-5.6571, 11.3212, 11.7411], [8.9815, 13.5878, 13.6439], [-1.1408, 2.2541, 11.7614], [13.4957, 4.5363, 13.6455], [-1.1426, 6.8072, 11.7748], [13.4773, 9.0654, 13.629]]}}}}, "in a cell of 70 sites, which isn't used": {"effective formation energy, eV": {"r²SCAN": 0.07, "PBEsol": 0.15, "RPBE": 0.04}, "migration barrier, eV": {"along [11-1]": {"r²SCAN": 0.81, "PBEsol": 0.89, "RPBE": 0.74}, "across [11-1]": {"r²SCAN": 0.73, "PBEsol": 0.69, "RPBE": 0.61}}}, "in a cell of 126 sites, which isn't used": {"effective formation energy, eV": {"r²SCAN": 0.06, "PBEsol": 0.13, "RPBE": 0.02}, "migration barrier, eV": {"along [11-1]": {"r²SCAN": 0.82, "PBEsol": 0.89, "RPBE": 0.75}, "across [11-1]": {"r²SCAN": 0.74, "PBEsol": 0.69, "RPBE": 0.62}}}, "for reference, copper's adatom on (111), calculated alike": {"migration barrier, eV": {"r²SCAN": 0.05, "PBEsol": 0.05, "RPBE": 0.05}, "activation energy, with its formation, eV": {"r²SCAN": 0.94, "PBEsol": 0.99, "RPBE": 0.75}}, "doubts": ["No wider cell was run, for its cost.", "Some of these results are doubtful; see the notes after them."], "notes_on_the_results": {"doubts": ["Its lowest form, or one on its route, disturbs atoms half a cell apart, and so feels its own image. A larger cell could change its energies by more than in our tests. ", "In r²SCAN the Si adatom on (112) forms for under 0.15 eV, so in equilibrium this face wouldn't stay in this form.", "This crystal has few states at its Fermi level, so its defects' energies settle slowly with the cell. "]}, "run_times": ["r²SCAN relaxation of the crystal, and its stresses in each functional, in the DFT code (3 atoms): 75 s on 16 vCPUs (AMD EPYC).", "r²SCAN relaxation of the clean face in the DFT code (14 atoms): 7 s on 16 vCPUs (AMD EPYC).", "r²SCAN relaxation (70 atoms): 121 s on 16 vCPUs (Intel Xeon Platinum 8259CL).", "r²SCAN single point, with a search for lower electronic states, in the DFT code, 26 runs (70 to 197 atoms): 36 to 76 s each on one H100.", "PBEsol single point, with a search for lower electronic states, in the DFT code, 26 runs (70 to 197 atoms): 15 to 26 s each on one H100.", "RPBE single point, with a search for lower electronic states, in the DFT code, 27 runs (70 to 197 atoms): 15 to 27 s each on one H100.", "r²SCAN vibrations in the DFT code, 3 runs (70 to 196 atoms): 60 to 177 s each on one H100.", "search for forms and paths on a learned potential, 3 runs (71 to 197 atoms): 2,321 to 4,216 s each on 16 vCPUs (AMD EPYC, Intel Xeon).", "r²SCAN single points on proposed structures in the DFT code, 20 runs (71 to 197 atoms): 9 to 32 s each on one H100.", "r²SCAN relaxation, 19 runs (71 to 197 atoms): 10 to 28 s each on one H100.", "r²SCAN climbing-image elastic band in the DFT code, 22 runs (71 to 197 atoms): 27 to 120 s each on one H100.", "r²SCAN climbing-image elastic band in the DFT code, 2 runs (71 atoms): 485 to 830 s each on 16 vCPUs (Intel Xeon, Intel Xeon 6975P-C).", "r²SCAN single point, with a search for lower electronic states, in the DFT code, 8 runs (71 atoms): 480 to 1,387 s each on 16 vCPUs (AMD EPYC, AMD EPYC 9755, Intel Xeon).", "PBEsol single point, with a search for lower electronic states, in the DFT code, 8 runs (71 atoms): 61 to 137 s each on 16 vCPUs (AMD EPYC, AMD EPYC 9R45, Intel Xeon, Intel Xeon 6975P-C).", "RPBE single point, with a search for lower electronic states, in the DFT code, 7 runs (71 atoms): 73 to 161 s each on 16 vCPUs (AMD EPYC, Intel Xeon, Intel Xeon 6975P-C).", "r²SCAN vibrations, for some of the atoms, in the DFT code, 24 runs (71 to 197 atoms): 1,516 to 36,340 s each on 16 vCPUs (AMD EPYC, AMD EPYC 9755, AMD EPYC 9R45, Intel Xeon, Intel Xeon 6975P-C).", "r²SCAN vibrations, for some of the atoms, in the DFT code, 32 runs (71 to 197 atoms): 79 to 334 s each on one H100.", "search for forms and paths on a learned potential (197 atoms): 3,212 s on 32 vCPUs (AMD EPYC)."]}